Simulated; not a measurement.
{"material": "amorphous Al₁O₀.₃₃N₀.₇₈ on 3C-SiC", "family": "amorphous insulators on silicon, germanium and other cubic channels", "design": {"channel": "3C-SiC", "host": "Al", "guest": null, "share": 0.1, "nitrogen": 0.7}, "what": "one periodic stack of amorphous Al₁O₀.₃₃N₀.₇₈ and 3C-SiC(001), with two interfaces", "formula": "Al56C60N54O23Si70", "method": "A stack is periodic, with two abrupt interfaces on 3C-SiC(001), and has no native oxide, interlayer, hydrogen or fixed charge. Both of the channel's faces end in Si. The insulator has just enough extra anions to take the electrons of the faces' cut bonds. The insulator was melted and quenched between the faces by the learned potential PET-MAD, with every mass set to 25 u, under restraints that keep the channel whole, its back bonds free of anions, the anions apart and the film unpolarised. Then r²SCAN relaxed it for up to about eight steps at one k-point, with the channel's inner planes held, and lined up the two sides by the potentials at their atoms. The insulator's edges are medians over 6 cells of the glass alone, which PET-MAD quenched and r²SCAN relaxed. They are from PBE0 with 1/ε∞ of exact exchange, in one snapshot of PET-MAD's zero-point and 300 K vibrations. The channel's edges are HSE06's at r²SCAN's lattice, with the valence edge raised as spin–orbit coupling raises r²SCAN's. The code is our DFT code, but for the channel's lattice and spin–orbit shift and the glass's ε∞, which are VASP's.", "check_against_measurements": {"summary": "This method failed its check, against internal photoemission from one group on 12 channels and photoemission from seven groups on silicon. Between channels, a change in the insulator's conduction edge over the channel's valence edge was 0.68 eV off (root mean square), where 0.5 was allowed and predicting no change gives 0.70. A change of insulator was 0.69 eV off for electrons, against 0.64, and 0.87 for holes, against 0.92. Without silica, both were about twice as far off as predicting no change. Against internal photoemission, the conduction edges of insulators other than silica lay 0.5 eV too low on silicon, on average, and 0.5 eV too high on germanium. Barriers for holes were 0.7 eV too high on average, and Al₂O₃'s and HfO₂'s on silicon 0.9 to 2.3 eV too high. Nine of the alloy channels weren't compared, SiGe among them. The channel's gap, which the barrier for electrons subtracts, is unchecked, as are the density, the permittivity and the bonds.", "properties": {}}, "caveats": ["The potential feels no long-range field, and it sets where the ions near the interface end up, and so the interface's dipole. Melting eight pairs again in r²SCAN moved their mean barriers by up to 0.7 eV, and the standard errors leave that out.", "A stack has a gap if r²SCAN gives it over 0.3 eV at its one k-point. The others are averaged in, and the mean is unsound if they are the majority.", "By our own rule, a cell is partly crystallised if its cations' strongest Bragg peak is over half a perfect crystal's. Glassy ones have 0.15 to 0.4 of it, and some lie between.", "The hybrid's gaps of these glasses can miss those of real films by about 2 eV either way. Silica's is 9.9 eV against a measured 8.9 (Afanas'ev and Stesmans, 2000)."], "this_stack": {"electron_barrier_ev": 1.019, "hole_barrier_ev": 1.12, "r2scan_gap_at_one_k_point_ev": 2.186}, "mean_of_all_stacks": {"electron_barrier_ev": 1.526, "hole_barrier_ev": 0.616, "percent_with_a_gap": 100.0}, "partly_crystallised": false, "strongest_bragg_peak_of_the_cations": 0.221, "mean_atom_of_the_channel_faces": {"bonds_to_insulator_anions": 2.0, "bonds_to_insulator_cations": 0.0, "bonds_along_the_face": 0.0, "share_with_under_four_bonds": 0.0}, "largest_force_left_ev_angstrom": 0.114, "quench_ps": 13.8, "structure_from_learned_potential": {"lattice_angstrom": [[8.708, 4.354, 0.0], [-4.354, 8.708, 0.0], [0.0, 0.0, 30.218]], "sites_fractional": [["Si", 0.0077, 0.9998, 0.4311], ["Si", 0.3066, 0.1073, 0.4343], ["Si", 0.1919, 0.404, 0.4337], ["Si", 0.4981, 0.5019, 0.4315], ["Si", 0.4048, 0.802, 0.4332], ["Si", 0.6939, 0.8988, 0.4328], ["Si", 0.5947, 0.2044, 0.4344], ["Si", 0.8932, 0.3016, 0.4363], ["Si", 0.7959, 0.6021, 0.4333], ["Si", 0.0974, 0.7015, 0.4324], ["C", 0.2474, 0.2532, 0.3977], ["C", 0.3534, 0.9537, 0.3978], ["C", 0.4487, 0.6526, 0.3962], ["C", 0.5477, 0.3508, 0.3961], ["C", 0.6491, 0.0517, 0.398], ["C", 0.7496, 0.7522, 0.3968], ["C", 0.8462, 0.4497, 0.3975], ["C", 0.9489, 0.1512, 0.3986], ["C", 0.0513, 0.8506, 0.3961], ["C", 0.148, 0.5526, 0.3964], ["Si", 0.0995, 0.2011, 0.3611], ["Si", 0.2032, 0.9015, 0.3606], ["Si", 0.2987, 0.6006, 0.3604], ["Si", 0.3982, 0.3006, 0.3607], ["Si", 0.501, 0.0007, 0.3606], ["Si", 0.5995, 0.7004, 0.3602], ["Si", 0.6986, 0.4001, 0.3607], ["Si", 0.7994, 0.1008, 0.3612], ["Si", 0.8997, 0.8002, 0.3602], ["Si", 0.9974, 0.4992, 0.361], ["C", 0.15, 0.05, 0.3242], ["C", 0.45, 0.15, 0.3242], ["C", 0.35, 0.45, 0.3242], ["C", 0.65, 0.55, 0.3242], ["C", 0.55, 0.85, 0.3242], ["C", 0.85, 0.95, 0.3242], ["C", 0.75, 0.25, 0.3242], ["C", 0.05, 0.35, 0.3242], ["C", 0.95, 0.65, 0.3242], ["C", 0.25, 0.75, 0.3242], ["Si", 0.0, 0.0, 0.2882], ["Si", 0.3, 0.1, 0.2882], ["Si", 0.2, 0.4, 0.2882], ["Si", 0.5, 0.5, 0.2882], ["Si", 0.4, 0.8, 0.2882], ["Si", 0.7, 0.9, 0.2882], ["Si", 0.6, 0.2, 0.2882], ["Si", 0.9, 0.3, 0.2882], ["Si", 0.8, 0.6, 0.2882], ["Si", 0.1, 0.7, 0.2882], ["C", 0.25, 0.25, 0.2522], ["C", 0.35, 0.95, 0.2522], ["C", 0.45, 0.65, 0.2522], ["C", 0.55, 0.35, 0.2522], ["C", 0.65, 0.05, 0.2522], ["C", 0.75, 0.75, 0.2522], ["C", 0.85, 0.45, 0.2522], ["C", 0.95, 0.15, 0.2522], ["C", 0.05, 0.85, 0.2522], ["C", 0.15, 0.55, 0.2522], ["Si", 0.1, 0.2, 0.2161], ["Si", 0.2, 0.9, 0.2161], ["Si", 0.3, 0.6, 0.2161], ["Si", 0.4, 0.3, 0.2161], ["Si", 0.5, 1.0, 0.2161], ["Si", 0.6, 0.7, 0.2161], ["Si", 0.7, 0.4, 0.2161], ["Si", 0.8, 0.1, 0.2161], ["Si", 0.9, 0.8, 0.2161], ["Si", 1.0, 0.5, 0.2161], ["C", 0.15, 0.05, 0.1801], ["C", 0.45, 0.15, 0.1801], ["C", 0.35, 0.45, 0.1801], ["C", 0.65, 0.55, 0.1801], ["C", 0.55, 0.85, 0.1801], ["C", 0.85, 0.95, 0.1801], ["C", 0.75, 0.25, 0.1801], ["C", 0.05, 0.35, 0.1801], ["C", 0.95, 0.65, 0.1801], ["C", 0.25, 0.75, 0.1801], ["Si", 0.0, 0.0, 0.1441], ["Si", 0.3, 0.1, 0.1441], ["Si", 0.2, 0.4, 0.1441], ["Si", 0.5, 0.5, 0.1441], ["Si", 0.4, 0.8, 0.1441], ["Si", 0.7, 0.9, 0.1441], ["Si", 0.6, 0.2, 0.1441], ["Si", 0.9, 0.3, 0.1441], ["Si", 0.8, 0.6, 0.1441], ["Si", 0.1, 0.7, 0.1441], ["C", 0.25, 0.25, 0.1081], ["C", 0.35, 0.95, 0.1081], ["C", 0.45, 0.65, 0.1081], ["C", 0.55, 0.35, 0.1081], ["C", 0.65, 0.05, 0.1081], ["C", 0.75, 0.75, 0.1081], ["C", 0.85, 0.45, 0.1081], ["C", 0.95, 0.15, 0.1081], ["C", 0.05, 0.85, 0.1081], ["C", 0.15, 0.55, 0.1081], ["Si", 0.1007, 0.1986, 0.0714], ["Si", 0.2002, 0.8981, 0.0715], ["Si", 0.2993, 0.5983, 0.0712], ["Si", 0.3997, 0.2978, 0.0723], ["Si", 0.4997, 0.9974, 0.072], ["Si", 0.6002, 0.7006, 0.0723], ["Si", 0.7004, 0.4006, 0.0722], ["Si", 0.8019, 0.0986, 0.0724], ["Si", 0.9017, 0.7987, 0.0717], ["Si", 0.0016, 0.4991, 0.0715], ["C", 0.1516, 0.046, 0.0345], ["C", 0.4484, 0.1456, 0.0354], ["C", 0.3499, 0.4431, 0.0359], ["C", 0.6516, 0.5527, 0.0362], ["C", 0.5501, 0.8496, 0.0347], ["C", 0.8522, 0.9497, 0.0356], ["C", 0.7512, 0.2481, 0.0368], ["C", 0.0522, 0.3485, 0.0355], ["C", 0.9535, 0.6498, 0.0352], ["C", 0.2496, 0.7512, 0.0345], ["Si", 0.001, 0.0016, 0.9984], ["Si", 0.2986, 0.0999, 0.9977], ["Si", 0.2003, 0.3925, 0.9972], ["Si", 0.4982, 0.5051, 0.0029], ["Si", 0.4028, 0.792, 0.9983], ["Si", 0.7028, 0.8967, 0.0002], ["Si", 0.6012, 0.1946, 0.0033], ["Si", 0.9028, 0.3011, 0.0004], ["Si", 0.8023, 0.6048, 0.9997], ["Si", 0.1027, 0.6909, 0.9976], ["O", 0.7888, 0.2777, 0.9045], ["Al", 0.6464, 0.6589, 0.7513], ["N", 0.0699, 0.9472, 0.5382], ["N", 0.7621, 0.7583, 0.9705], ["O", 0.9121, 0.7743, 0.5729], ["N", 0.9416, 0.1478, 0.9713], ["Al", 0.4788, 0.3549, 0.8786], ["O", 0.6149, 0.0579, 0.801], ["Al", 0.3814, 0.1645, 0.7389], ["O", 0.4194, 0.673, 0.6373], ["O", 0.042, 0.5372, 0.8775], ["N", 0.3454, 0.458, 0.4638], ["Al", 0.1894, 0.3077, 0.5855], ["N", 0.8383, 0.4922, 0.5386], ["Al", 0.539, 0.9385, 0.6639], ["N", 0.5904, 0.4865, 0.9006], ["N", 0.0789, 0.5058, 0.6882], ["Al", 0.6757, 0.9402, 0.7555], ["N", 0.1914, 0.0195, 0.8804], ["Al", 0.8968, 0.7272, 0.7541], ["Al", 0.7079, 0.1847, 0.6982], ["Al", 0.2212, 0.8741, 0.5098], ["N", 0.9228, 0.7797, 0.6934], ["Al", 0.9833, 0.1998, 0.6439], ["N", 0.507, 0.3631, 0.6442], ["Al", 0.2027, 0.6985, 0.7799], ["N", 0.4411, 0.639, 0.971], ["Al", 0.2058, 0.9875, 0.8157], ["Al", 0.9517, 0.1462, 0.7602], ["Al", 0.8098, 0.1145, 0.9289], ["O", 0.4308, 0.9755, 0.6145], ["Al", 0.886, 0.8849, 0.5231], ["Al", 0.6427, 0.5262, 0.5205], ["N", 0.2137, 0.1962, 0.6369], ["N", 0.4504, 0.1681, 0.8897], ["Al", 0.917, 0.9666, 0.6854], ["N", 0.0406, 0.3656, 0.4645], ["Al", 0.3063, 0.5724, 0.9288], ["O", 0.2918, 0.7329, 0.8989], ["N", 0.2434, 0.5099, 0.7977], ["Al", 0.3849, 0.3166, 0.5073], ["Al", 0.8043, 0.6331, 0.5794], ["O", 0.619, 0.1058, 0.6512], ["N", 0.9468, 0.6587, 0.4637], ["Al", 0.1611, 0.4362, 0.7456], ["N", 0.5622, 0.2437, 0.7326], ["N", 0.5366, 0.9032, 0.8712], ["Al", 0.0283, 0.9004, 0.5966], ["O", 0.8594, 0.9436, 0.4621], ["N", 0.7406, 0.2434, 0.4655], ["Al", 0.5645, 0.8405, 0.5274], ["N", 0.8003, 0.0456, 0.7258], ["O", 0.6844, 0.8687, 0.6305], ["Al", 0.7458, 0.7359, 0.6651], ["Al", 0.4309, 0.5, 0.6059], ["O", 0.6555, 0.691, 0.5482], ["N", 0.8302, 0.3013, 0.6704], ["Al", 0.1017, 0.1314, 0.5155], ["O", 0.0576, 0.0806, 0.7006], ["N", 0.5519, 0.8507, 0.465], ["N", 0.4953, 0.5528, 0.7378], ["Al", 0.9382, 0.6381, 0.8421], ["N", 0.5902, 0.8039, 0.7084], ["Al", 0.7449, 0.1514, 0.52], ["O", 0.297, 0.8234, 0.8128], ["Al", 0.8742, 0.8157, 0.9233], ["N", 0.384, 0.0421, 0.6933], ["N", 0.0707, 0.2698, 0.8691], ["O", 0.5619, 0.3458, 0.9766], ["N", 0.7141, 0.9722, 0.5402], ["Al", 0.5005, 0.0137, 0.923], ["N", 0.4467, 0.1713, 0.4664], ["Al", 0.4143, 0.7664, 0.8547], ["N", 0.7355, 0.795, 0.7875], ["N", 0.9159, 0.0296, 0.6262], ["Al", 0.4231, 0.1597, 0.6414], ["Al", 0.6794, 0.5809, 0.8598], ["Al", 0.4175, 0.6945, 0.7014], ["Al", 0.8644, 0.4223, 0.7778], ["Al", 0.4812, 0.392, 0.7057], ["N", 0.8434, 0.4507, 0.9719], ["N", 0.247, 0.7286, 0.7217], ["N", 0.1685, 0.8502, 0.6356], ["N", 0.3691, 0.7941, 0.5433], ["O", 0.1504, 0.5622, 0.5303], ["N", 0.4649, 0.4743, 0.5436], ["Al", 0.4319, 0.5011, 0.7939], ["Al", 0.2409, 0.2207, 0.9035], ["O", 0.2575, 0.4536, 0.614], ["N", 0.0523, 0.8448, 0.9612], ["N", 0.2482, 0.241, 0.9671], ["N", 0.0254, 0.7029, 0.7944], ["N", 0.0348, 0.0401, 0.8008], ["Al", 0.2103, 0.3775, 0.6658], ["Al", 0.4714, 0.0599, 0.839], ["O", 0.0202, 0.3329, 0.7608], ["N", 0.8575, 0.9869, 0.888], ["N", 0.8038, 0.721, 0.8762], ["N", 0.8061, 0.5551, 0.7369], ["Al", 0.8807, 0.3238, 0.5608], ["N", 0.6492, 0.0543, 0.9653], ["Al", 0.6984, 0.4021, 0.937], ["N", 0.2993, 0.334, 0.7189], ["Al", 0.6942, 0.3607, 0.6268], ["O", 0.9301, 0.1855, 0.5254], ["N", 0.1612, 0.5462, 0.9696], ["O", 0.5152, 0.6327, 0.8282], ["Al", 0.1723, 0.4359, 0.8514], ["N", 0.8227, 0.4819, 0.833], ["N", 0.2423, 0.236, 0.5351], ["Al", 0.8844, 0.4844, 0.6828], ["Al", 0.7302, 0.8759, 0.8491], ["Al", 0.9223, 0.3823, 0.8766], ["N", 0.3558, 0.9464, 0.964], ["Al", 0.734, 0.0368, 0.6021], ["Al", 0.2107, 0.8873, 0.9221], ["Al", 0.9986, 0.5203, 0.5033], ["N", 0.7686, 0.564, 0.6361], ["O", 0.3467, 0.095, 0.7949], ["O", 0.0117, 0.3248, 0.6], ["Al", 0.2098, 0.0211, 0.6692], ["Al", 0.0153, 0.0829, 0.8598], ["Al", 0.3388, 0.8179, 0.6043], ["Al", 0.3173, 0.6016, 0.5134], ["N", 0.6446, 0.5498, 0.4611], ["Al", 0.6297, 0.2388, 0.7877], ["O", 0.5156, 0.3499, 0.8177], ["N", 0.2515, 0.7484, 0.4635], ["Al", 0.1093, 0.7081, 0.6809], ["N", 0.7205, 0.2385, 0.5782], ["N", 0.308, 0.4184, 0.892], ["O", 0.8044, 0.2512, 0.784], ["N", 0.1576, 0.0438, 0.4628]]}, "structure_after_r2scan": {"lattice_angstrom": [[8.708, 4.354, 0.0], [-4.354, 8.708, 0.0], [0.0, 0.0, 30.218]], "sites_fractional": [["Si", 0.0077, 0.9987, 0.4307], ["Si", 0.3067, 0.1067, 0.4337], ["Si", 0.1924, 0.404, 0.433], ["Si", 0.4991, 0.5018, 0.431], ["Si", 0.4051, 0.8019, 0.4327], ["Si", 0.6937, 0.8982, 0.4324], ["Si", 0.5947, 0.204, 0.4337], ["Si", 0.8938, 0.3009, 0.4357], ["Si", 0.7963, 0.6015, 0.4327], ["Si", 0.0976, 0.7008, 0.4319], ["C", 0.2475, 0.2528, 0.3974], ["C", 0.3532, 0.9533, 0.3974], ["C", 0.4489, 0.6522, 0.3959], ["C", 0.5479, 0.3508, 0.3958], ["C", 0.6493, 0.051, 0.3978], ["C", 0.7498, 0.7522, 0.3966], ["C", 0.8465, 0.4492, 0.3972], ["C", 0.949, 0.1503, 0.3985], ["C", 0.0512, 0.8502, 0.3959], ["C", 0.1486, 0.5524, 0.3961], ["Si", 0.0994, 0.2008, 0.3611], ["Si", 0.2029, 0.9013, 0.3605], ["Si", 0.2992, 0.6007, 0.3603], ["Si", 0.3985, 0.3006, 0.3606], ["Si", 0.5011, 0.0004, 0.3606], ["Si", 0.5996, 0.7004, 0.3602], ["Si", 0.6986, 0.4001, 0.3606], ["Si", 0.7994, 0.1005, 0.3612], ["Si", 0.8997, 0.8001, 0.3601], ["Si", 0.9977, 0.4992, 0.3609], ["C", 0.15, 0.05, 0.3242], ["C", 0.45, 0.15, 0.3242], ["C", 0.35, 0.45, 0.3242], ["C", 0.65, 0.55, 0.3242], ["C", 0.55, 0.85, 0.3242], ["C", 0.85, 0.95, 0.3242], ["C", 0.75, 0.25, 0.3242], ["C", 0.05, 0.35, 0.3242], ["C", 0.95, 0.65, 0.3242], ["C", 0.25, 0.75, 0.3242], ["Si", 0.0, 0.0, 0.2882], ["Si", 0.3, 0.1, 0.2882], ["Si", 0.2, 0.4, 0.2882], ["Si", 0.5, 0.5, 0.2882], ["Si", 0.4, 0.8, 0.2882], ["Si", 0.7, 0.9, 0.2882], ["Si", 0.6, 0.2, 0.2882], ["Si", 0.9, 0.3, 0.2882], ["Si", 0.8, 0.6, 0.2882], ["Si", 0.1, 0.7, 0.2882], ["C", 0.25, 0.25, 0.2522], ["C", 0.35, 0.95, 0.2522], ["C", 0.45, 0.65, 0.2522], ["C", 0.55, 0.35, 0.2522], ["C", 0.65, 0.05, 0.2522], ["C", 0.75, 0.75, 0.2522], ["C", 0.85, 0.45, 0.2522], ["C", 0.95, 0.15, 0.2522], ["C", 0.05, 0.85, 0.2522], ["C", 0.15, 0.55, 0.2522], ["Si", 0.1, 0.2, 0.2161], ["Si", 0.2, 0.9, 0.2161], ["Si", 0.3, 0.6, 0.2161], ["Si", 0.4, 0.3, 0.2161], ["Si", 0.5, 1.0, 0.2161], ["Si", 0.6, 0.7, 0.2161], ["Si", 0.7, 0.4, 0.2161], ["Si", 0.8, 0.1, 0.2161], ["Si", 0.9, 0.8, 0.2161], ["Si", 1.0, 0.5, 0.2161], ["C", 0.15, 0.05, 0.1801], ["C", 0.45, 0.15, 0.1801], ["C", 0.35, 0.45, 0.1801], ["C", 0.65, 0.55, 0.1801], ["C", 0.55, 0.85, 0.1801], ["C", 0.85, 0.95, 0.1801], ["C", 0.75, 0.25, 0.1801], ["C", 0.05, 0.35, 0.1801], ["C", 0.95, 0.65, 0.1801], ["C", 0.25, 0.75, 0.1801], ["Si", 0.0, 0.0, 0.1441], ["Si", 0.3, 0.1, 0.1441], ["Si", 0.2, 0.4, 0.1441], ["Si", 0.5, 0.5, 0.1441], ["Si", 0.4, 0.8, 0.1441], ["Si", 0.7, 0.9, 0.1441], ["Si", 0.6, 0.2, 0.1441], ["Si", 0.9, 0.3, 0.1441], ["Si", 0.8, 0.6, 0.1441], ["Si", 0.1, 0.7, 0.1441], ["C", 0.25, 0.25, 0.1081], ["C", 0.35, 0.95, 0.1081], ["C", 0.45, 0.65, 0.1081], ["C", 0.55, 0.35, 0.1081], ["C", 0.65, 0.05, 0.1081], ["C", 0.75, 0.75, 0.1081], ["C", 0.85, 0.45, 0.1081], ["C", 0.95, 0.15, 0.1081], ["C", 0.05, 0.85, 0.1081], ["C", 0.15, 0.55, 0.1081], ["Si", 0.1005, 0.1988, 0.0714], ["Si", 0.2, 0.8984, 0.0715], ["Si", 0.2992, 0.5986, 0.0711], ["Si", 0.3998, 0.2981, 0.0722], ["Si", 0.4995, 0.9978, 0.072], ["Si", 0.6001, 0.7007, 0.0721], ["Si", 0.7002, 0.4007, 0.0722], ["Si", 0.8018, 0.099, 0.0723], ["Si", 0.9014, 0.7991, 0.0717], ["Si", 0.0014, 0.4994, 0.0715], ["C", 0.1514, 0.0462, 0.0346], ["C", 0.4484, 0.146, 0.0354], ["C", 0.35, 0.4432, 0.0357], ["C", 0.6512, 0.5527, 0.036], ["C", 0.5498, 0.85, 0.0348], ["C", 0.8517, 0.9499, 0.0356], ["C", 0.7509, 0.2484, 0.0367], ["C", 0.0518, 0.3488, 0.0355], ["C", 0.9532, 0.6501, 0.0352], ["C", 0.2492, 0.7519, 0.0345], ["Si", 0.0005, 0.0023, 0.9988], ["Si", 0.2982, 0.1005, 0.9981], ["Si", 0.1997, 0.3929, 0.9974], ["Si", 0.4978, 0.5057, 0.0029], ["Si", 0.4026, 0.7924, 0.9986], ["Si", 0.7024, 0.8962, 0.0004], ["Si", 0.601, 0.1946, 0.0035], ["Si", 0.9028, 0.3013, 0.0004], ["Si", 0.8024, 0.605, 0.9997], ["Si", 0.1024, 0.691, 0.9978], ["O", 0.7883, 0.2777, 0.905], ["Al", 0.6455, 0.6593, 0.7518], ["N", 0.0699, 0.9481, 0.538], ["N", 0.7621, 0.7585, 0.9704], ["O", 0.913, 0.7739, 0.5723], ["N", 0.9415, 0.1476, 0.9712], ["Al", 0.4792, 0.3556, 0.8788], ["O", 0.6136, 0.0582, 0.8006], ["Al", 0.3804, 0.1628, 0.7389], ["O", 0.4188, 0.6722, 0.6374], ["O", 0.0421, 0.5386, 0.8775], ["N", 0.3462, 0.4587, 0.4632], ["Al", 0.1927, 0.303, 0.5857], ["N", 0.8402, 0.4905, 0.5385], ["Al", 0.5391, 0.9373, 0.6639], ["N", 0.5906, 0.4871, 0.9008], ["N", 0.0798, 0.5048, 0.6879], ["Al", 0.6762, 0.9402, 0.7554], ["N", 0.1915, 0.0203, 0.8802], ["Al", 0.896, 0.727, 0.7542], ["Al", 0.7074, 0.1842, 0.6984], ["Al", 0.2208, 0.875, 0.509], ["N", 0.9233, 0.7793, 0.6936], ["Al", 0.9785, 0.197, 0.645], ["N", 0.5079, 0.364, 0.6442], ["Al", 0.2017, 0.6987, 0.78], ["N", 0.4411, 0.6396, 0.9709], ["Al", 0.2048, 0.9877, 0.8161], ["Al", 0.9467, 0.1494, 0.7618], ["Al", 0.809, 0.114, 0.9292], ["O", 0.4323, 0.9736, 0.6144], ["Al", 0.8858, 0.8869, 0.5231], ["Al", 0.6441, 0.5251, 0.5203], ["N", 0.2247, 0.1954, 0.6362], ["N", 0.4493, 0.1688, 0.8895], ["Al", 0.9178, 0.9659, 0.6855], ["N", 0.0414, 0.3652, 0.4636], ["Al", 0.3055, 0.5733, 0.9291], ["O", 0.2914, 0.7344, 0.8991], ["N", 0.2424, 0.5096, 0.7975], ["Al", 0.3846, 0.3169, 0.5065], ["Al", 0.8063, 0.6323, 0.579], ["O", 0.6198, 0.1054, 0.6513], ["N", 0.9471, 0.6575, 0.4628], ["Al", 0.1599, 0.4349, 0.7456], ["N", 0.5608, 0.2429, 0.7323], ["N", 0.5366, 0.9042, 0.8714], ["Al", 0.0288, 0.8996, 0.5964], ["O", 0.8598, 0.9423, 0.4618], ["N", 0.7402, 0.2431, 0.465], ["Al", 0.5649, 0.8394, 0.5272], ["N", 0.8024, 0.0465, 0.7262], ["O", 0.6846, 0.868, 0.6307], ["Al", 0.7459, 0.7353, 0.6652], ["Al", 0.4299, 0.5003, 0.6055], ["O", 0.6578, 0.6901, 0.5474], ["N", 0.8286, 0.3016, 0.6705], ["Al", 0.1014, 0.1315, 0.5147], ["O", 0.0568, 0.0861, 0.697], ["N", 0.5521, 0.85, 0.4646], ["N", 0.4948, 0.553, 0.7379], ["Al", 0.9381, 0.6391, 0.8424], ["N", 0.5905, 0.8036, 0.7085], ["Al", 0.7445, 0.152, 0.5197], ["O", 0.2958, 0.8233, 0.8131], ["Al", 0.876, 0.8165, 0.9236], ["N", 0.3855, 0.0402, 0.6933], ["N", 0.0709, 0.2711, 0.8696], ["O", 0.5617, 0.3457, 0.9765], ["N", 0.7141, 0.9726, 0.5401], ["Al", 0.4997, 0.0146, 0.9234], ["N", 0.4466, 0.1714, 0.4656], ["Al", 0.4139, 0.7673, 0.855], ["N", 0.7352, 0.7958, 0.7877], ["N", 0.9144, 0.0275, 0.6258], ["Al", 0.4262, 0.1614, 0.6418], ["Al", 0.6794, 0.5822, 0.8604], ["Al", 0.4176, 0.6948, 0.7016], ["Al", 0.8629, 0.4241, 0.7786], ["Al", 0.4798, 0.392, 0.7059], ["N", 0.8435, 0.4514, 0.9717], ["N", 0.2472, 0.7291, 0.7218], ["N", 0.1695, 0.8498, 0.6353], ["N", 0.3689, 0.7933, 0.5426], ["O", 0.1508, 0.563, 0.5291], ["N", 0.4657, 0.4739, 0.5431], ["Al", 0.4309, 0.5022, 0.7942], ["Al", 0.2413, 0.2228, 0.9037], ["O", 0.2573, 0.4525, 0.6133], ["N", 0.0521, 0.8453, 0.9611], ["N", 0.2478, 0.2415, 0.9672], ["N", 0.0244, 0.7017, 0.7942], ["N", 0.035, 0.043, 0.801], ["Al", 0.2112, 0.3766, 0.6654], ["Al", 0.4713, 0.0597, 0.8392], ["O", 0.0166, 0.3341, 0.7604], ["N", 0.8573, 0.9877, 0.8878], ["N", 0.8036, 0.7226, 0.8765], ["N", 0.8047, 0.5552, 0.7371], ["Al", 0.8834, 0.322, 0.5609], ["N", 0.6487, 0.0546, 0.9653], ["Al", 0.6978, 0.4021, 0.9373], ["N", 0.2984, 0.3325, 0.7186], ["Al", 0.6948, 0.3611, 0.6269], ["O", 0.9299, 0.1854, 0.5245], ["N", 0.1604, 0.5465, 0.9696], ["O", 0.515, 0.6339, 0.8283], ["Al", 0.1718, 0.4372, 0.8517], ["N", 0.8227, 0.4835, 0.8338], ["N", 0.2424, 0.2353, 0.5344], ["Al", 0.8849, 0.4839, 0.6833], ["Al", 0.7304, 0.8769, 0.8494], ["Al", 0.9227, 0.3839, 0.8774], ["N", 0.3549, 0.9474, 0.9641], ["Al", 0.733, 0.0358, 0.6021], ["Al", 0.2104, 0.8889, 0.9226], ["Al", 0.9994, 0.5194, 0.5025], ["N", 0.7705, 0.5637, 0.6359], ["O", 0.346, 0.0943, 0.7951], ["O", 0.0141, 0.3162, 0.6003], ["Al", 0.2121, 0.022, 0.6679], ["Al", 0.0152, 0.085, 0.8601], ["Al", 0.3394, 0.8173, 0.6039], ["Al", 0.3173, 0.6025, 0.5122], ["N", 0.6452, 0.5493, 0.4608], ["Al", 0.6267, 0.2394, 0.7877], ["O", 0.515, 0.3516, 0.8177], ["N", 0.252, 0.7478, 0.4631], ["Al", 0.1105, 0.7073, 0.681], ["N", 0.7226, 0.2382, 0.5783], ["N", 0.3084, 0.4197, 0.8919], ["O", 0.8009, 0.2534, 0.785], ["N", 0.158, 0.0415, 0.4624]]}, "definitions": "The barrier for holes is the channel's valence edge less the insulator's, and that for electrons is the insulator's conduction edge less the channel's. By our own rule, the glass's valence edge passes over one filled level for every 20 anions, which in oxides usually puts it 0.2 to 0.7 eV under the highest, and with nitrogen can put it further. Its conduction edge passes over up to as many empty levels that are spread over fewer than ten atoms.", "run_times": ["r²SCAN and HSE06 on the channel's crystal in our DFT code (8 atoms): 9 s on 16 vCPUs (AMD EPYC).", "melt, quench and vibrations of the glass with PET-MAD, 6 runs (135 atoms): 2,981 to 3,969 s each on 4 vCPUs (AMD EPYC).", "r²SCAN relaxation of the glass in our DFT code, 6 runs (135 atoms): 101 to 313 s each on 16 vCPUs (AMD EPYC, Intel Xeon).", "levels of the glass in our DFT code, once with HSE06 and twice with dielectric-dependent PBE0, 6 runs (135 atoms): 125 to 267 s each on 16 vCPUs (AMD EPYC).", "melt and quench of the insulator on the channel with PET-MAD, 10 runs (263 atoms): 1,132 to 1,681 s each on 16 vCPUs (AMD EPYC).", "r²SCAN relaxation of the stack in our DFT code, 10 runs (263 atoms): 69 to 194 s each on 16 vCPUs (AMD EPYC, Intel Xeon)."]}